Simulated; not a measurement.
{"formula": "KBaB5O9", "space_group": "P2_1/c", "property": "the band gap in the modified Becke–Johnson potential, a semilocal stand-in for a hybrid", "method": {"name": "the mBJ potential, starting from the crystal as relaxed in r²SCAN", "program": "VASP 6.6.1", "run_in": "mBJ", "in_general": "Tran and Blaha's potential (2009) is made for gaps. It is self-consistent on the ground state's structure and magnetic order, without spin–orbit coupling. In our tests against measured gaps, it erred by 0.2 eV without bias for 29 common s–p semiconductors, where r²SCAN was 0.55 too low. mBJ averaged 0.7 too low for wide-gap insulators, 0.4 for empty d shells and 1.3 for copper(I). Open d shells can be far off. VASP gives the potential and its levels, and our own scripts find the band edges.", "caveats": ["The authors of mBJ fitted its two parameters to the measured band gaps of 23 solids, and this crystal may have been among them."]}, "values": {"band_gap_in_mBJ_in_eV": 7.82, "excess_of_the_least_direct_gap_over_the_band_gap_in_mBJ_in_eV": 0.01}, "structure": {"cell": {"a": 6.69, "b": 14.509, "c": 8.482, "beta": 104.49}, "sites": [["K", "4e", 0.0335, 0.0856, 0.3411], ["Ba", "4e", 0.4079, 0.7273, 0.4442], ["B", "4e", 0.0457, 0.1537, 0.8599], ["B", "4e", 0.0847, 0.2443, 0.6185], ["B", "4e", 0.2968, 0.5617, 0.729], ["B", "4e", 0.3313, 0.1155, 0.7288], ["B", "4e", 0.42, 0.548, 0.1739], ["O", "4e", 0.0078, 0.1848, 0.0156], ["O", "4e", 0.0147, 0.7305, 0.7604], ["O", "4e", 0.0912, 0.5744, 0.6964], ["O", "4e", 0.2456, 0.1891, 0.6038], ["O", "4e", 0.2595, 0.1299, 0.8733], ["O", "4e", 0.2828, 0.0256, 0.6529], ["O", "4e", 0.361, 0.6356, 0.1486], ["O", "4e", 0.3691, 0.0264, 0.2698], ["O", "4e", 0.4372, 0.6313, 0.7273]], "relaxed_in": "r²SCAN", "starting_structure": "a measured one from the Crystallography Open Database"}, "notes_on_the_results": {"notes": ["Band gap in mBJ, by VASP, on the structure that r²SCAN gave: 7.82 eV, indirect, from a point near k = (0.22, 0, 0.22) to Γ. The least direct gap is 7.83 eV, at Γ. Here k is in the reciprocal axes of the conventional cell.", "The potential's strength c, which follows from the cell's mean of |∇ρ|/ρ, is 1.45. Becke and Johnson's own potential has c = 1.", "Band gap in r²SCAN itself, by our DFT code in the ground state: 5.62 eV, indirect, from a point near k = (0.26, 0, 0.13) to Γ."]}, "run_times": {"this_calculation": ["VASP, mBJ ground state and band-edge search (64 atoms, 12 k-points): 44 min on 16 vCPUs (Intel Xeon)."]}}